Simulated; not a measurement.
{"material": "amorphous SiO₂/largely crystalline HfO₂ with an oxide layer of 50% Bi and 50% Ge", "family": "dipole layers between amorphous silica and largely crystalline hafnia", "design": {"dopant": "Ge", "codopant": "Bi", "share": 50}, "added_cations_1e14_per_cm2": {"Bi": 3.63, "Ge": 3.63}, "method": "Learned potentials made this structure. NEP89 quenched the two films, and PET-MAD relaxed them, and then, with every mass set to 25 u, melted the middle of the stack at 5000 K, held it at 3200 K for 4.5 ps, cooled it to 1400 K in 9 ps and then to 100 K, and relaxed it. r²SCAN at 500 eV (PAW, Γ point, dipole correction) then relaxed it for up to 12 steps, towards 0.12 eV/Å. Atoms tagged 0 stayed where the potentials put them, and those tagged 2 moved as one body. The undoped stacks' and crystalline oxides' values were calculated beforehand in the DFT code, with the same PAW files. A threshold shift is the vacuum step of a blank, which is the same stack with a layer of HfO₂, less this stack's.", "check_against_measurements": "This method missed its check: for six elements, differences between mean shifts were 0.32 V off, where 0.25 was allowed and predicting no change gives 0.44. That supports a large change's direction, and not its size. The other quantities are unchecked. No measured shift was compared for Bi. No measured shift was compared for Ge.", "limits": "There is no silicon channel, gate metal or fixed charge, and the layer was put at the interface by hand. The potentials have no explicit long-range electrostatics. PET-MAD's energies favour large dipoles more than r²SCAN's do, so it probably exaggerates differences between layers. The slab's free faces can set its gap. The melt's height is fixed by an assumed volume for each oxide, which the added thickness mostly repeats.", "note": "This is one small glass. Its step scatters from glass to glass by 0.6 to 1.2 V, depending on the layer, so only the mean of many is a prediction. A state's shares are as the DFT code divides it among the atoms, and another division would give other shares.", "zero_of_the_shifts": "The blank only adds HfO₂ to HfO₂, which should shift nothing, yet its vacuum step lies 0.26 ± 0.05 V from that of the stack with no layer, for an unknown cause. So the zero of these shifts is unsure by about that much, and those from the blank were mostly more negative than the measured ones.", "threshold_shift_of_all_cells_V": {"mean": -0.493, "standard_error": 0.067, "cells": 128, "mean_from_the_stack_with_no_layer": -0.228}, "r2SCAN": {"vacuum_step_hafnia_less_silica_eV": -1.215, "slab_gap_eV": 3.581, "highest_filled_state_shares": {"Si": 0.01, "O": 0.79, "Hf": 0.02, "Bi": 0.18, "Ge": 0.0}, "lowest_empty_state_shares": {"Si": 0.01, "O": 0.44, "Hf": 0.02, "Bi": 0.52, "Ge": 0.01}, "threshold_shift_V": -0.877, "largest_force_left_eV_per_angstrom": 0.111, "dopants": {"Bi": {"effective_coordination_number": 3.79, "oxygen_bond_angstrom": 2.198, "share_of_its_oxygens_on_Si": 0.3, "share_of_its_oxygens_on_Hf": 0.4}, "Ge": {"effective_coordination_number": 4.35, "oxygen_bond_angstrom": 1.795, "share_of_its_oxygens_on_Si": 0.0, "share_of_its_oxygens_on_Hf": 0.88}}, "Si_O_Si_bridges": 45, "oxygens_on_one_Si": 6, "O_O_bonds": 0}, "structure_from_the_learned_potentials": {"cell_angstrom": [10.5, 10.5, 29.0], "elements": "Si O Si Si Si O O O O Si O O Si O O O O O Si O O Si O O Si Si O Si O Si O O O O Si O O Si O Si O O O Si Si O Si Si Si O Si O O O Si O O O O O O O O Si O O O O O Si O O O Hf Hf Hf Hf Hf Hf O Hf O Hf O O O O O Hf Hf O O O O Hf O O O Hf O O O O O Hf O O O O Hf Hf Hf Hf O O O O O O O O Hf O Hf O O O Hf O O O O Hf O O O O Hf O Hf O O Hf O Bi Bi O O O O Bi O O Ge O Ge Ge Ge O O O Bi O O O O", "tags": "1111011000111011111000110010011000100100011110010011110001100100001101111212212111112121222112222111121212112122121122111121122111221122222212221111111111111111111111", "positions_angstrom": [[7.308, 8.918, 11.672], [8.076, 10.369, 11.707], [4.791, 9.388, 13.613], [2.672, 7.899, 9.122], [8.864, 7.868, 6.164], [9.284, 3.997, 10.142], [2.368, 7.676, 10.737], [5.533, 2.681, 6.502], [7.373, 4.471, 5.862], [2.384, 2.802, 8.717], [2.496, 1.026, 11.876], [7.849, 5.961, 9.398], [4.886, 5.165, 11.371], [10.433, 10.126, 8.393], [3.241, 9.39, 8.973], [8.612, 1.256, 9.563], [9.647, 7.849, 9.953], [3.247, 1.628, 9.413], [8.229, 7.543, 9.274], [9.747, 3.645, 5.213], [7.304, 3.575, 8.306], [9.928, 2.061, 5.593], [9.98, 1.927, 11.588], [2.266, 6.192, 12.927], [4.35, 5.27, 8.622], [6.373, 3.944, 7.012], [8.3, 7.878, 12.409], [0.784, 9.171, 7.38], [3.167, 4.187, 8.502], [2.268, 4.558, 12.572], [0.798, 4.186, 11.946], [6.188, 0.344, 5.483], [8.029, 0.079, 7.328], [1.421, 7.861, 8.066], [0.06, 3.284, 10.813], [2.064, 2.247, 7.254], [4.922, 0.519, 7.836], [6.104, 2.989, 12.605], [10.311, 8.581, 6.243], [8.949, 4.845, 5.994], [3.718, 6.763, 8.701], [0.513, 9.511, 13.303], [6.068, 8.897, 12.73], [8.481, 4.584, 8.856], [4.066, 0.251, 9.153], [1.906, 10.106, 6.697], [2.13, 1.106, 6.121], [8.463, 1.338, 11.179], [5.07, 1.144, 6.335], [5.334, 5.141, 7.353], [4.118, 1.023, 11.787], [4.627, 0.443, 13.209], [4.771, 0.081, 10.609], [4.646, 6.713, 11.772], [7.746, 10.481, 5.723], [3.649, 1.097, 5.537], [9.071, 6.394, 5.489], [5.329, 4.994, 9.857], [6.06, 4.601, 12.317], [9.815, 1.931, 7.222], [0.899, 1.515, 5.122], [4.882, 2.434, 11.682], [9.45, 4.824, 7.551], [9.256, 0.728, 8.161], [8.181, 7.773, 7.649], [7.981, 8.925, 5.283], [3.383, 4.523, 11.396], [7.459, 2.357, 11.952], [8.751, 1.072, 5.005], [3.188, 7.308, 12.123], [7.082, 8.418, 10.128], [1.072, 2.962, 9.622], [1.799, 0.991, 20.388], [7.074, 9.102, 23.565], [3.999, 2.773, 15.184], [8.824, 6.518, 22.466], [5.322, 1.266, 22.464], [5.451, 7.56, 18.904], [5.322, 6.515, 22.468], [6.993, 8.774, 18.311], [7.28, 4.902, 19.901], [0.534, 2.862, 18.497], [9.096, 1.947, 18.567], [1.799, 6.312, 20.349], [1.821, 10.396, 23.935], [5.714, 2.842, 14.156], [0.077, 5.109, 21.987], [3.704, 3.156, 18.95], [0.073, 9.104, 23.566], [1.822, 6.516, 22.471], [0.07, 10.358, 21.982], [8.9, 3.631, 19.838], [2.795, 1.114, 15.161], [3.571, 10.353, 21.98], [0.073, 3.852, 23.568], [7.074, 2.379, 22.176], [1.82, 2.702, 23.992], [5.352, 8.988, 20.335], [2.126, 7.673, 18.162], [5.177, 1.099, 20.086], [8.83, 0.886, 20.385], [8.824, 7.953, 23.993], [8.714, 7.773, 16.396], [5.322, 10.394, 23.937], [8.67, 7.455, 18.441], [0.074, 7.634, 22.176], [6.976, 6.246, 18.422], [1.622, 6.785, 16.192], [8.821, 10.395, 23.941], [3.58, 10.145, 19.889], [8.824, 1.266, 22.466], [3.573, 9.102, 23.564], [0.047, 9.795, 19.846], [1.823, 7.956, 23.995], [8.769, 8.86, 20.026], [8.946, 6.207, 20.268], [7.075, 10.352, 21.98], [3.572, 7.628, 22.179], [2.063, 9.171, 16.7], [1.977, 8.948, 19.823], [1.66, 5.28, 18.246], [7.124, 10.148, 19.847], [0.072, 2.386, 22.173], [3.36, 5.07, 19.831], [1.816, 3.723, 20.394], [7.074, 7.629, 22.177], [8.82, 5.144, 23.938], [3.628, 10.33, 16.58], [0.129, 8.043, 18.416], [7.062, 1.163, 18.452], [5.323, 2.702, 23.99], [3.569, 5.101, 21.984], [0.151, 4.807, 19.723], [4.867, 1.747, 16.847], [7.07, 5.103, 21.982], [3.572, 2.379, 22.177], [5.321, 5.144, 23.94], [3.572, 3.851, 23.568], [8.824, 2.703, 23.994], [1.82, 1.268, 22.462], [5.303, 6.06, 20.376], [5.323, 7.953, 23.991], [7.073, 3.85, 23.566], [1.823, 5.145, 23.947], [0.193, 8.385, 15.543], [10.374, 7.692, 12.049], [6.16, 3.634, 18.958], [2.921, 0.835, 18.29], [3.265, 4.291, 16.194], [0.394, 4.213, 15.712], [1.194, 1.015, 13.49], [8.077, 4.965, 15.324], [4.088, 9.006, 18.155], [9.272, 4.408, 16.446], [8.678, 2.855, 16.871], [2.09, 2.314, 19.191], [1.721, 5.04, 16.488], [5.421, 2.133, 18.543], [9.878, 6.898, 14.141], [3.811, 6.48, 18.353], [3.46, 8.581, 13.063], [7.801, 6.888, 14.67], [9.547, 5.448, 17.871], [10.172, 0.303, 18.236], [2.702, 3.518, 13.703], [4.825, 9.339, 15.212]]}, "structure_after_r2SCAN": {"cell_angstrom": [10.5, 10.5, 29.0], "elements": "Si O Si Si Si O O O O Si O O Si O O O O O Si O O Si O O Si Si O Si O Si O O O O Si O O Si O Si O O O Si Si O Si Si Si O Si O O O Si O O O O O O O O Si O O O O O Si O O O Hf Hf Hf Hf Hf Hf O Hf O Hf O O O O O Hf Hf O O O O Hf O O O Hf O O O O O Hf O O O O Hf Hf Hf Hf O O O O O O O O Hf O Hf O O O Hf O O O O Hf O O O O Hf O Hf O O Hf O Bi Bi O O O O Bi O O Ge O Ge Ge Ge O O O Bi O O O O", "tags": "1111011000111011111000110010011000100100011110010011110001100100001101111212212111112121222112222111121212112122121122111121122111221122222212221111111111111111111111", "positions_angstrom": [[7.394, 8.871, 11.662], [8.18, 10.311, 11.705], [4.848, 9.268, 13.552], [2.672, 7.894, 9.12], [8.864, 7.868, 6.164], [9.306, 3.994, 10.149], [2.394, 7.611, 10.728], [5.533, 2.681, 6.502], [7.373, 4.471, 5.862], [2.384, 2.802, 8.717], [2.506, 0.91, 11.939], [7.847, 5.942, 9.394], [4.912, 5.074, 11.367], [10.433, 10.126, 8.393], [3.223, 9.392, 8.977], [8.616, 1.244, 9.556], [9.7, 7.776, 9.927], [3.242, 1.623, 9.422], [8.27, 7.511, 9.265], [9.747, 3.645, 5.213], [7.304, 3.575, 8.306], [9.928, 2.061, 5.593], [10.008, 1.893, 11.569], [2.33, 6.089, 12.923], [4.35, 5.27, 8.622], [6.373, 3.944, 7.012], [8.368, 7.839, 12.431], [0.784, 9.171, 7.38], [3.167, 4.187, 8.502], [2.325, 4.443, 12.593], [0.849, 4.114, 11.96], [6.188, 0.344, 5.483], [8.029, 0.079, 7.328], [1.421, 7.861, 8.066], [0.077, 3.258, 10.818], [2.064, 2.247, 7.254], [4.922, 0.519, 7.836], [6.137, 2.892, 12.61], [10.311, 8.581, 6.243], [8.949, 4.845, 5.994], [3.718, 6.763, 8.701], [0.532, 9.405, 13.434], [6.108, 8.841, 12.642], [8.491, 4.57, 8.861], [4.061, 0.249, 9.158], [1.906, 10.106, 6.697], [2.13, 1.106, 6.121], [8.509, 1.293, 11.174], [5.07, 1.144, 6.335], [5.334, 5.141, 7.353], [4.116, 0.937, 11.818], [4.666, 0.351, 13.236], [4.768, 0.044, 10.607], [4.683, 6.623, 11.769], [7.746, 10.481, 5.723], [3.649, 1.097, 5.537], [9.071, 6.394, 5.489], [5.334, 4.951, 9.844], [6.079, 4.504, 12.322], [9.815, 1.931, 7.222], [0.899, 1.515, 5.122], [4.896, 2.341, 11.718], [9.45, 4.824, 7.551], [9.256, 0.728, 8.161], [8.181, 7.773, 7.649], [7.981, 8.925, 5.283], [3.421, 4.418, 11.398], [7.485, 2.288, 11.937], [8.751, 1.072, 5.005], [3.222, 7.212, 12.102], [7.153, 8.399, 10.12], [1.064, 2.954, 9.602], [1.892, 0.481, 20.301], [7.174, 8.554, 23.476], [4.09, 2.44, 15.138], [8.924, 5.97, 22.377], [5.422, 0.718, 22.374], [5.541, 7.078, 18.819], [5.422, 5.968, 22.378], [7.088, 8.286, 18.218], [7.383, 4.399, 19.81], [0.631, 2.36, 18.418], [9.187, 1.454, 18.449], [1.896, 5.794, 20.271], [1.921, 9.849, 23.845], [5.817, 2.704, 14.171], [0.177, 4.561, 21.897], [3.822, 2.658, 18.905], [0.174, 8.557, 23.476], [1.922, 5.968, 22.381], [0.17, 9.811, 21.892], [8.992, 3.11, 19.734], [2.807, 0.819, 15.157], [3.671, 9.806, 21.89], [0.174, 3.305, 23.478], [7.174, 1.831, 22.086], [1.921, 2.155, 23.902], [5.447, 8.473, 20.257], [2.212, 7.2, 18.06], [5.275, 0.584, 19.975], [8.95, 0.355, 20.272], [8.924, 7.406, 23.904], [8.77, 7.268, 16.302], [5.422, 9.847, 23.847], [8.755, 6.946, 18.346], [0.174, 7.087, 22.086], [7.062, 5.753, 18.346], [1.692, 6.348, 16.102], [8.921, 9.847, 23.851], [3.673, 9.642, 19.8], [8.924, 0.719, 22.376], [3.674, 8.554, 23.475], [0.118, 9.295, 19.747], [1.923, 7.408, 23.905], [8.858, 8.336, 19.936], [9.053, 5.682, 20.163], [7.175, 9.804, 21.891], [3.672, 7.081, 22.089], [2.156, 8.721, 16.612], [2.071, 8.456, 19.709], [1.738, 4.812, 18.163], [7.223, 9.638, 19.748], [0.173, 1.839, 22.083], [3.461, 4.579, 19.749], [1.912, 3.221, 20.318], [7.174, 7.081, 22.087], [8.92, 4.597, 23.848], [3.677, 9.939, 16.508], [0.211, 7.553, 18.297], [7.158, 0.672, 18.36], [5.423, 2.155, 23.9], [3.669, 4.554, 21.895], [0.246, 4.289, 19.636], [4.951, 1.328, 16.757], [7.171, 4.555, 21.892], [3.672, 1.832, 22.087], [5.421, 4.596, 23.85], [3.672, 3.303, 23.478], [8.925, 2.156, 23.904], [1.92, 0.72, 22.373], [5.396, 5.543, 20.279], [5.423, 7.406, 23.901], [7.173, 3.303, 23.476], [1.923, 4.598, 23.857], [0.246, 8.048, 15.55], [10.431, 7.684, 12.051], [6.286, 3.139, 18.848], [3.004, 0.376, 18.22], [3.419, 3.922, 16.199], [0.556, 3.719, 15.63], [1.2, 0.908, 13.587], [8.33, 4.493, 15.09], [4.22, 8.583, 18.04], [9.408, 3.907, 16.317], [8.831, 2.336, 16.713], [2.188, 1.827, 19.125], [1.833, 4.612, 16.409], [5.514, 1.653, 18.456], [10.0, 6.626, 14.0], [3.892, 6.028, 18.283], [3.491, 8.511, 13.007], [7.939, 6.436, 14.534], [9.617, 4.927, 17.763], [10.255, -0.21, 18.118], [2.782, 3.376, 13.702], [4.94, 9.088, 15.134]]}, "run_times": ["melt and quench of 2 cells with the learned potential PET-MAD, 64 runs (166 atoms): 2,166 to 7,622 s each on 4 vCPUs (AMD EPYC, Intel Xeon).", "r²SCAN relaxation, 128 runs (166 atoms): 136 to 1,329 s each on 16 vCPUs (AMD EPYC, Intel Xeon).", "HSE06 single point, 4 runs (166 atoms): 404 to 640 s each on 16 vCPUs (AMD EPYC, Intel Xeon)."]}